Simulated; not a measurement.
{"formula": "BiSiSe3", "space_group": "R-3", "property": "point defect", "of": {"defect": "P on Se's site"}, "method": {"name": "r²SCAN+rVV10 supercell at one k-point, searched from several starting structures in PBEsol, corrected for its size, and set against HSE06's band edges", "program": "VASP 6.6.1, with our DFT code for the band edges and the permittivity, and pydefect 0.10.1 for the correction", "known_error": "Twenty-four acceptors' levels were 0.26 eV from measured ones on average, and mostly too deep; formation energies were 0.5 eV off for Schottky and Frenkel pairs, nearly all in halides, and a like calculation of neutral oxygen vacancies was 0.8 eV off."}, "notes": ["Charges from +3 to −1 were calculated, in a supercell of 50 atoms whose images lie 10.4 Å apart. There, at one mean-value k-point, away from Γ, VASP relaxed 16 defect structures with PBEsol, and then, with r²SCAN+rVV10, the best at each charge that the defect held. A relaxation stops, often at its first step in the second functional, once it is predicted to gain under 4 meV more in the first or 8 meV in the second, and that gain is counted. One that runs out of steps may have up to 50 meV left. The size correction (after Kumagai and Oba) uses a static permittivity of 7 to 29 by axis.", "Only the nearest neighbours are listed, so longer bonds may be left out.", "The remaining notes are on the crystal's structure and ground state.", "The ground state's two gaps alone don't show whether spin–orbit coupling has inverted the bands.", "Without spin–orbit coupling, the gap in r²SCAN+rVV10 of a compound of Pb, Bi or Po can be far wider than the real one, as it is in PbTe and Bi₂Te₃.", "With spin–orbit coupling a gap in r²SCAN+rVV10 is usually too narrow, unless the bands are inverted, so it needn't be nearer the real one than the gap without."], "caution": "Some of these results are doubtful; see the notes after them.", "structure": {"cell": {"a": 6.797, "c": 20.546}, "sites": [["Bi", "6c", 0, 0, 0.1671], ["Si", "6c", 0, 0, 0.4442], ["Se", "18f", 0.0018, 0.3207, 0.5908]], "relaxed_in": "r²SCAN+rVV10", "starting_structure": "a guess, made by putting other elements into another crystal's structure, and relaxing or resizing it with learned potentials"}, "values": {"host_band_gap_eV": 1.3, "stable_charges": [0, -1], "transition_levels": [{"charges": "0/-1", "above_valence_band_eV": 0.02, "below_conduction_band_eV": 1.28, "kind": "shallow acceptor"}], "formation_energy_with_fermi_level_at_valence_band_top_eV": {"0": 1.04, "-1": 1.06}, "formation_energy_with_fermi_level_in_mid_gap_eV": 0.41, "growth_for_these_energies": {"favours_the_defect": "most", "chemical_potentials_from_elements_at_0_K_eV": {"P": -0.16, "Se": -0.73}, "in_equilibrium_with": ["elemental Bi", "solid Bi₂Se₃ from the Materials Project", "solid SiP₂ from the Materials Project"]}}, "ground_state": {"method": "r²SCAN+rVV10", "program": "our DFT code", "energy_above_hull_meV_per_atom": 0, "magnetic_order": "none"}, "notes_on_the_results": {"notes": ["Aligned by the mean electrostatic potential, HSE06's valence-band top lies 0.16 eV below r²SCAN+rVV10's, and its conduction-band bottom 0.10 eV above r²SCAN+rVV10's, whose gap is 1.04 eV with the supercell's settings. These values leave out spin–orbit coupling, which narrows the ground state's gap by 0.52 eV. Unless it is said below, a deep level stays put while those edges move, so its depth changes by that edge's shift.", "The level (0/−1) is shallow: no deeper state of its hole was found by a search that began in PBEsol, and a hydrogen-like model with a calculated band mass of 0.54 free-electron masses binds it by roughly 0.022 eV.", "At a charge of −1, it has 1 Si at 2.22 Å, where Se had 1 Si at 2.29 Å.", "With the Fermi level at the valence-band top, the formation energy is 2.62 eV at a charge of +3, 2.46 eV at +2 and 1.88 eV at +1. By these runs those charges are never stable, and in a larger cell the defect may not keep them.", "With the Fermi level less than 0.24 eV below the conduction-band bottom its energy is below zero, so it would form until it had pushed the Fermi level back."]}, "run_times": {"this_property": ["Our DFT code, r²SCAN single point, 2 runs (10 atoms): 10 s (50 k-points) and 22 s (196 k-points) on 4 vCPUs (Intel Xeon).", "Our DFT code, r²SCAN single point with band energies, 2 runs (10 atoms, 50 k-points): 9 s (bands at 3 k-points) and 19 s (bands at 36 k-points) on 4 vCPUs.", "Our DFT code, HSE06 single point with band energies (10 atoms, 4×4×4 k-mesh, bands at 1 k-point): 2.0 min on 16 vCPUs (Intel Xeon).", "Our DFT code, r²SCAN single point with band energies (10 atoms, 81 k-points, bands at 4 k-points): 10 s on 4 vCPUs (Intel Xeon).", "Our DFT code, r²SCAN DFPT Γ-point phonons, permittivity and Born charges with their ground state (10 atoms, 98 k-points, further k-points of its own for the field's response): 97 s on 16 vCPUs (Intel Xeon).", "pydefect, finite-size charge corrections, 18 runs: 2 to 4 s each on 4 vCPUs, summing to 48 s.", "Its runs, timed or not, include those on the perfect crystal, and any on an element, but not those behind its hull of competing phases."]}}